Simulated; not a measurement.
{"material": "Na₀.₅Ag₀.₅TaO₃/Ba₀.₅Pb₀.₅Hf₀.₂₅Ti₀.₇₅O₃ on Ba₀.₅Pb₀.₅Hf₀.₂₅Ti₀.₇₅O₃(001)", "family": "junctions of perovskite oxides", "design": {"substrate": "Ba0.5Pb0.5Hf0.25Ti0.75O3", "face": "001", "first": "Na0.5Ag0.5TaO3", "second": "Ba0.5Pb0.5Hf0.25Ti0.75O3"}, "junction": "Na₀.₅Ag₀.₅TaO₃/Ba₀.₅Pb₀.₅Hf₀.₂₅Ti₀.₇₅O₃ on Ba₀.₅Pb₀.₅Hf₀.₂₅Ti₀.₇₅O₃(001)", "structure": "perovskite", "substrate": "Ba₀.₅Pb₀.₅Hf₀.₂₅Ti₀.₇₅O₃", "face": "(001)", "method": {"program": "dft", "version": "0.2.0 for most permittivities and relaxations of superlattices", "settings": "PAW at 520 eV. Each layer is relaxed in r²SCAN as a strained bulk crystal. Its band edges are those of a dielectric-dependent hybrid, which is PBE0 with its share of exact exchange set once to the inverse of the layer's electronic permittivity in r²SCAN. r²SCAN adds the shifts from a finer k-mesh and from spin–orbit coupling. The potentials at the atoms of an r²SCAN superlattice line up the two layers, whose middles are held while the interfaces relax, and the barriers are the mean of its two interfaces'."}, "check_against_measurements": {"summary": "The barrier for holes was compared with five measured junctions (Schafranek et al., 2011; Treske et al., 2015; Baniecki et al., 2017; Kim et al., 2019; Hoffmann et al., 2026), which are too few for a verdict. Two of the five are photoemission values that their authors think 0.3 and 0.4 eV too small, and two more junctions were left out since laboratories disagree. Its mean error was 0.58 eV in a value, more than the measured values' mean size of 0.34 eV, and 0.43 eV in a change between two junctions, which beats predicting no change (0.73 eV) only through one of the five. Two barriers calculated as 1.1 eV were measured as 0.16 and 0.30 eV, and one calculated as −0.54 eV as 0.15 eV. HSE06, which hadn't been chosen beforehand, did better on the same five, with 0.37 eV in a value and 0.16 eV in a change. The barrier for electrons did worse than predicting no change, with a mean error of 1.2 eV on six junctions, whose values were derived from valence offsets and gaps, or from tunnelling fits that their authors call underestimates (Kim et al., 2017 and 2019; Cho et al., 2021). Alloys and the gaps are unchecked.", "properties": {"barrier for holes": {"bar": "missed, with too few cases, an error in a change of 0.43 eV, against a bar of 0.35 and 0.73 for predicting no change, and an error in a value of 0.58 eV, against a bar of 0.17", "least_change_taken_as_resolved": "0.75 eV"}}, "failed": {"barrier for electrons": "an error in a change of 0.83 eV, against a bar of 0.13 and 0.27 for predicting no change"}}, "warnings": "An alloy is one small ordered cell, the interfaces are undoped, and the atoms don't vibrate. Whether a layer could be grown, or would relax its strain, separate or take another structure, is untested. Each bulk layer keeps a centre of inversion, so a ferroelectric is calculated unpolarised. The superlattice's free planes can polarise. In five junctions with a titanate, barring their moves in the plane changed the r²SCAN line-up by up to 0.05 eV. Relaxed in the DFT code's r²SCAN, eleven alloys' lattice constants lay from 0.1% below to 0.8% above the interpolated ones, so an alloy's strains can be out by that much. Two B cations in equal amounts are in rock-salt order, whose gap may be far from a random alloy's. The layers share an AO plane at one interface and a BO₂ plane at the other, and the barriers are the mean of the two. Those planes leave no charge even where the cations' valences differ, so any electron gas is left out.", "definitions": "The barrier for electrons is the second layer's conduction edge less the first's, and that for holes is the first's valence edge less the second's. Of the four methods, the last is the result, and the only one that the check against measurements speaks of. The substrate only sets the lattice in the plane. Strain is positive under tension, against a lattice that in an alloy is interpolated linearly between calculated ones.", "barriers_from_the_first_layer_into_the_second_eV": {"r²SCAN": {"electrons": -0.5, "holes": 0.054}, "HSE06": {"electrons": -0.396, "holes": -0.212}, "dielectric-dependent hybrid": {"electrons": -0.518, "holes": -0.274}, "that hybrid with spin–orbit coupling": {"electrons": -0.478, "holes": -0.268}}, "calculated_alignment": "straddling (type I)", "layers": [{"material": "Na₀.₅Ag₀.₅TaO₃", "is_an_ordered_model_of_an_alloy": true, "strains_along_the_cell_vectors_in_the_plane_percent": [2.68, 2.68], "principal_strains_in_the_plane_percent": [2.68, 2.68], "strain_along_the_growth_percent": -0.78, "mean_bonds_A": {"Ta–O": 2.003}, "mean_B_O_B_angles_degrees": {"in the plane": 166.2, "across the plane": 159.1}, "electronic_permittivity_r2scan": 5.32, "share_of_exact_exchange": 0.188, "orbitals_of_the_edges_r2scan": {"valence": {"O 2p": 0.72, "Ag 4d": 0.278}, "conduction": {"Ta 5d": 0.999}}, "gap_eV": {"r²SCAN": 2.378, "HSE06": 3.385, "dielectric-dependent hybrid": 3.588, "that hybrid with spin–orbit coupling": 3.514}, "structure_before_relaxing_A": {"symbols": ["O", "O", "O", "O", "O", "O", "O", "O", "O", "O", "O", "O", "Ta", "Ta", "Ta", "Ta", "Na", "Ag", "Na", "Ag"], "cell": [[5.67, 0.0, 0.0], [0.0, 5.67, 0.0], [0.0, 0.0, 7.687038]], "positions": [[1.27575, 1.55925, -0.192158], [4.11075, 1.27575, 0.192158], [1.55925, 4.39425, -0.192158], [4.39425, 4.11075, 0.192158], [0.283526, 0.0, 1.92176], [2.551474, 2.835, 1.92176], [1.27575, 1.55925, 4.035678], [4.11075, 1.27575, 3.651361], [1.55925, 4.39425, 4.035678], [4.39425, 4.11075, 3.651361], [-0.283526, 0.0, 5.765279], [3.118526, 2.835, 5.765279], [0.0, 0.0, 0.0], [2.835, 2.835, 0.0], [0.0, 0.0, 3.843519], [2.835, 2.835, 3.843519], [2.835, 0.0, 1.92176], [0.0, 2.835, 1.92176], [2.835, 0.0, 5.765279], [0.0, 2.835, 5.765279]]}, "structure_after_relaxing_A": {"symbols": ["O", "O", "O", "O", "O", "O", "O", "O", "O", "O", "O", "O", "Ta", "Ta", "Ta", "Ta", "Na", "Ag", "Na", "Ag"], "cell": [[5.67, 0.0, 0.0], [0.0, 5.67, 0.0], [0.0, 0.0, 7.749257]], "positions": [[1.43583, 1.400666, 7.508162], [4.234011, 1.400496, 0.241391], [1.435989, 4.269504, 7.507865], [4.23417, 4.269334, 0.241095], [0.352746, -0.000315, 1.937314], [2.474055, 2.835468, 1.937314], [1.43583, 1.400666, 4.115723], [4.234011, 1.400496, 3.633237], [1.435989, 4.269504, 4.11602], [4.23417, 4.269334, 3.633533], [5.317254, 0.000315, 5.811943], [3.195945, 2.834532, 5.811943], [-0.0, 0.0, 0.0], [2.835, 2.835, 0.0], [-0.0, 0.0, 3.874628], [2.835, 2.835, 3.874628], [2.862635, -0.000222, 1.937314], [-0.031092, 2.835019, 1.937314], [2.807365, 0.000222, 5.811943], [0.031092, 2.834981, 5.811943]]}}, {"material": "Ba₀.₅Pb₀.₅Hf₀.₂₅Ti₀.₇₅O₃", "is_an_ordered_model_of_an_alloy": true, "strains_along_the_cell_vectors_in_the_plane_percent": [0.0, 0.0], "principal_strains_in_the_plane_percent": [-0.0, -0.0], "strain_along_the_growth_percent": 0.17, "mean_bonds_A": {"Hf–O": 2.069, "Ti–O": 1.985}, "mean_B_O_B_angles_degrees": {"in the plane": 179.3, "across the plane": 180.0}, "electronic_permittivity_r2scan": 6.2, "share_of_exact_exchange": 0.161, "orbitals_of_the_edges_r2scan": {"valence": {"O 2p": 0.776, "Pb 6s": 0.222}, "conduction": {"Ti 3d": 0.998}}, "gap_eV": {"r²SCAN": 1.932, "HSE06": 2.776, "dielectric-dependent hybrid": 2.796, "that hybrid with spin–orbit coupling": 2.767}, "structure_before_relaxing_A": {"symbols": ["O", "O", "O", "O", "O", "O", "O", "O", "O", "O", "O", "O", "Hf", "Ti", "Ti", "Ti", "Ba", "Pb", "Ba", "Pb"], "cell": [[5.67, 0.0, 0.0], [0.0, 5.67, 0.0], [0.0, 0.0, 8.019]], "positions": [[1.27575, 1.55925, -0.200465], [4.11075, 1.27575, 0.200465], [1.55925, 4.39425, -0.200465], [4.39425, 4.11075, 0.200465], [0.283514, 0.0, 2.00475], [2.551486, 2.835, 2.00475], [1.27575, 1.55925, 4.209965], [4.11075, 1.27575, 3.809035], [1.55925, 4.39425, 4.209965], [4.39425, 4.11075, 3.809035], [-0.283514, 0.0, 6.01425], [3.118514, 2.835, 6.01425], [0.0, 0.0, 0.0], [2.835, 2.835, 0.0], [0.0, 0.0, 4.0095], [2.835, 2.835, 4.0095], [2.835, 0.0, 2.00475], [0.0, 2.835, 2.00475], [2.835, 0.0, 6.01425], [0.0, 2.835, 6.01425]]}, "structure_after_relaxing_A": {"symbols": ["O", "O", "O", "O", "O", "O", "O", "O", "O", "O", "O", "O", "Hf", "Ti", "Ti", "Ti", "Ba", "Pb", "Ba", "Pb"], "cell": [[5.67, 0.0, 0.0], [0.0, 5.67, 0.0], [0.000281, 0.00021, 8.032521]], "positions": [[1.463052, 1.456779, 8.033013], [4.207727, 1.457056, -0.000331], [1.462554, 4.213154, 8.032852], [4.207229, 4.21343, -0.000492], [-7.1e-05, 0.000184, 2.079102], [2.834203, 2.83504, 2.043122], [1.402882, 1.431841, 4.015861], [4.267448, 1.43189, 4.016572], [1.402833, 4.23832, 4.015948], [4.267399, 4.238368, 4.01666], [5.670352, 2.5e-05, 5.953419], [2.836078, 2.83517, 5.989399], [0.0, 0.0, 0.0], [2.835, 2.835, 0.0], [0.00014, 0.000105, 4.01626], [2.83514, 2.835105, 4.01626], [2.835474, 6.6e-05, 2.035545], [0.003141, 2.834583, 2.096105], [2.834807, 0.000144, 5.996976], [-0.00286, 2.835627, 5.936416]]}}], "superlattice": {"thicknesses_A": {"Ba₀.₅Pb₀.₅Hf₀.₂₅Ti₀.₇₅O₃": 22.1, "Na₀.₅Ag₀.₅TaO₃": 25.2}, "atoms_held": [1, 3, 6, 8, 11, 14, 17, 20, 23, 26, 29, 31, 34, 36, 39, 42, 45, 48, 51, 53, 56, 59, 63, 66, 70, 73, 76, 79, 82, 85, 89, 92, 95, 98, 102, 105, 108, 111, 115, 118], "structure_before_relaxing_A": {"symbols": ["O", "O", "O", "O", "O", "O", "O", "O", "O", "O", "O", "O", "O", "O", "O", "O", "O", "O", "O", "O", "O", "O", "O", "O", "O", "O", "O", "O", "O", "O", "O", "O", "O", "Hf", "Hf", "Hf", "Ti", "Ti", "Ti", "Ti", "Ti", "Ti", "Ti", "Ti", "Ba", "Ba", "Ba", "Pb", "Pb", "Pb", "Ba", "Ba", "Pb", "Pb", "Pb", "O", "O", "O", "O", "O", "O", "O", "O", "O", "O", "O", "O", "O", "O", "O", "O", "O", "O", "O", "O", "O", "O", "O", "O", "O", "O", "O", "O", "O", "O", "O", "O", "O", "O", "O", "O", "O", "O", "O", "Ta", "Ta", "Ta", "Ta", "Ta", "Ta", "Ta", "Ta", "Ta", "Ta", "Ta", "Ta", "Ta", "Na", "Na", "Na", "Ag", "Ag", "Ag", "Na", "Na", "Na", "Na", "Ag", "Ag", "Ag"], "cell": [[5.67, 0.0, 0.0], [0.0, 5.67, 0.0], [0.000773, 0.000578, 47.274518]], "positions": [[1.462771, 1.456569, 0.000492], [1.463052, 1.456779, 8.033013], [1.463333, 1.456989, 16.065534], [4.208008, 1.457266, 8.03219], [4.208289, 1.457476, 16.064711], [1.462273, 4.212944, 0.000331], [1.462554, 4.213154, 8.032852], [1.462835, 4.213364, 16.065373], [4.20751, 4.21364, 8.032029], [4.207791, 4.21385, 16.06455], [5.669929, 0.000184, 2.079102], [0.00021, 0.000394, 10.111623], [0.000491, 0.000604, 18.144144], [2.834203, 2.83504, 2.043122], [2.834484, 2.83525, 10.075643], [2.834765, 2.83546, 18.108164], [1.402882, 1.431841, 4.015861], [1.403163, 1.432051, 12.048382], [1.403444, 1.432261, 20.080903], [4.267448, 1.43189, 4.016572], [4.267729, 1.4321, 12.049093], [4.26801, 1.43231, 20.081614], [1.402833, 4.23832, 4.015948], [1.403114, 4.23853, 12.048469], [1.403395, 4.23874, 20.08099], [4.267399, 4.238368, 4.01666], [4.26768, 4.238578, 12.049181], [4.267961, 4.238788, 20.081702], [0.000352, 5.670025, 5.953419], [0.000633, 0.000235, 13.98594], [2.836078, 2.83517, 5.989399], [2.836359, 2.83538, 14.02192], [2.83664, 2.83559, 22.054441], [0.0, 0.0, 0.0], [0.000281, 0.00021, 8.032521], [0.000562, 0.00042, 16.065042], [2.835281, 2.83521, 8.032521], [2.835562, 2.83542, 16.065042], [0.00014, 0.000105, 4.01626], [0.000421, 0.000315, 12.048781], [0.000702, 0.000525, 20.081302], [2.83514, 2.835105, 4.01626], [2.835421, 2.835315, 12.048781], [2.835702, 2.835525, 20.081302], [2.835474, 6.6e-05, 2.035545], [2.835755, 0.000276, 10.068066], [2.836036, 0.000486, 18.100587], [0.003141, 2.834583, 2.096105], [0.003422, 2.834793, 10.128626], [0.003703, 2.835003, 18.161147], [2.834807, 0.000144, 5.996976], [2.835088, 0.000354, 14.029497], [5.66714, 2.835627, 5.936416], [5.667421, 2.835837, 13.968937], [5.667702, 2.836047, 22.001458], [1.436603, 1.401244, 23.785652], [1.436603, 1.401243, 31.534909], [1.436603, 1.401244, 39.284166], [4.234784, 1.401074, 24.268138], [4.234784, 1.401074, 32.017395], [4.234784, 1.401073, 39.766652], [4.234011, 1.400496, 0.241391], [1.436762, 4.270082, 23.785355], [1.436762, 4.270082, 31.534612], [1.436762, 4.270082, 39.283869], [4.234943, 4.269912, 24.267842], [4.234943, 4.269912, 32.017099], [4.234943, 4.269911, 39.766356], [4.23417, 4.269334, 0.241095], [0.353519, 5.670262, 25.964061], [0.353519, 5.670262, 33.713318], [0.353519, 5.670263, 41.462575], [2.474828, 2.836046, 25.964061], [2.474828, 2.836045, 33.713318], [2.474828, 2.836045, 41.462575], [1.436603, 1.401243, 28.14247], [1.436603, 1.401244, 35.891727], [1.436603, 1.401243, 43.640984], [4.234784, 1.401074, 27.659984], [4.234784, 1.401073, 35.409241], [4.234784, 1.401073, 43.158498], [1.436762, 4.270082, 28.142767], [1.436762, 4.270082, 35.892024], [1.436762, 4.270082, 43.641281], [4.234943, 4.269911, 27.66028], [4.234943, 4.269912, 35.409537], [4.234943, 4.269912, 43.158794], [5.318027, 0.000893, 22.089433], [5.318027, 0.000893, 29.83869], [5.318027, 0.000893, 37.587947], [5.318027, 0.000893, 45.337204], [3.196718, 2.835109, 29.83869], [3.196718, 2.835109, 37.587947], [3.196718, 2.835109, 45.337204], [0.000773, 0.000578, 24.026747], [0.000773, 0.000578, 31.776004], [0.000773, 0.000578, 39.525261], [2.835773, 2.835577, 24.026747], [2.835773, 2.835577, 31.776004], [2.835773, 2.835577, 39.525261], [2.835, 2.835, 0.0], [0.000773, 0.000578, 27.901375], [0.000773, 0.000578, 35.650632], [0.000773, 0.000578, 43.399889], [2.835773, 2.835577, 27.901375], [2.835773, 2.835577, 35.650632], [2.835773, 2.835577, 43.399889], [2.863408, 0.000356, 25.964061], [2.863408, 5.670356, 33.713318], [2.863408, 5.670356, 41.462575], [5.639681, 2.835596, 25.964061], [5.639681, 2.835596, 33.713318], [5.639681, 2.835596, 41.462575], [2.808138, 0.0008, 22.089433], [2.808138, 0.0008, 29.83869], [2.808138, 0.0008, 37.587947], [2.808138, 0.0008, 45.337204], [0.031865, 2.835558, 29.83869], [0.031865, 2.835558, 37.587947], [0.031865, 2.835558, 45.337204]]}, "structure_after_relaxing_A": {"symbols": ["O", "O", "O", "O", "O", "O", "O", "O", "O", "O", "O", "O", "O", "O", "O", "O", "O", "O", "O", "O", "O", "O", "O", "O", "O", "O", "O", "O", "O", "O", "O", "O", "O", "Hf", "Hf", "Hf", "Ti", "Ti", "Ti", "Ti", "Ti", "Ti", "Ti", "Ti", "Ba", "Ba", "Ba", "Pb", "Pb", "Pb", "Ba", "Ba", "Pb", "Pb", "Pb", "O", "O", "O", "O", "O", "O", "O", "O", "O", "O", "O", "O", "O", "O", "O", "O", "O", "O", "O", "O", "O", "O", "O", "O", "O", "O", "O", "O", "O", "O", "O", "O", "O", "O", "O", "O", "O", "O", "O", "Ta", "Ta", "Ta", "Ta", "Ta", "Ta", "Ta", "Ta", "Ta", "Ta", "Ta", "Ta", "Ta", "Na", "Na", "Na", "Ag", "Ag", "Ag", "Na", "Na", "Na", "Na", "Ag", "Ag", "Ag"], "cell": [[5.67, 0.0, 0.0], [0.0, 5.67, 0.0], [0.000773, 0.000578, 47.274518]], "positions": [[1.581678, 1.344655, -0.132195], [1.463052, 1.456779, 8.033013], [1.440249, 1.462179, 16.063719], [4.208008, 1.457266, 8.03219], [4.180292, 1.44353, 16.063719], [1.445511, 4.170488, -0.059123], [1.462554, 4.213154, 8.032852], [1.435182, 4.193801, 16.052683], [4.20751, 4.21364, 8.032029], [4.17613, 4.222399, 16.057561], [5.769729, 0.038537, 2.089769], [0.00021, 0.000394, 10.111623], [0.023853, -0.022513, 18.156528], [2.827345, 2.81258, 2.053479], [2.834484, 2.83525, 10.075643], [2.702164, 2.838112, 18.121298], [1.466489, 1.438557, 4.075887], [1.403163, 1.432051, 12.048382], [1.33372, 1.415365, 20.129423], [4.326707, 1.433465, 3.992512], [4.267729, 1.4321, 12.049093], [4.216904, 1.42426, 20.044041], [1.463149, 4.247681, 4.063158], [1.403114, 4.23853, 12.048469], [1.348649, 4.257787, 20.16244], [4.317587, 4.262528, 3.985781], [4.26768, 4.238578, 12.049181], [4.217349, 4.228242, 20.078834], [-0.019411, 5.694056, 5.960971], [0.000633, 0.000235, 13.98594], [2.962402, 2.835458, 6.000704], [2.836359, 2.83538, 14.02192], [2.839516, 2.769985, 22.061145], [-0.001083, -0.009466, -0.044475], [0.000281, 0.00021, 8.032521], [0.013291, -0.004027, 16.086081], [2.835281, 2.83521, 8.032521], [2.87905, 2.833245, 16.033503], [-0.088834, -0.019356, 4.001695], [0.000421, 0.000315, 12.048781], [0.106811, -0.010577, 20.123697], [2.649276, 2.829167, 4.039092], [2.835421, 2.835315, 12.048781], [3.057476, 2.821593, 20.073217], [2.801166, -0.004115, 2.059293], [2.835755, 0.000276, 10.068066], [2.883436, -0.008227, 18.137842], [-0.234404, 2.792855, 2.13725], [0.003422, 2.834793, 10.128626], [0.289224, 2.827227, 18.121656], [2.796705, -0.005551, 6.011652], [2.835088, 0.000354, 14.029497], [5.436884, 2.79642, 5.974089], [5.667421, 2.835837, 13.968937], [5.945145, 2.816639, 21.878422], [1.323416, 1.48893, 23.922594], [1.436603, 1.401243, 31.534909], [1.361357, 1.480764, 39.232622], [4.152295, 1.312173, 24.176361], [4.234784, 1.401074, 32.017395], [4.125737, 1.306834, 39.744424], [4.316735, 1.505828, 0.198356], [1.508917, 4.343132, 23.814432], [1.436762, 4.270082, 31.534612], [1.513736, 4.353173, 39.288649], [4.320361, 4.165784, 24.129703], [4.234943, 4.269912, 32.017099], [4.330145, 4.181158, 39.776066], [4.207248, 4.249663, 0.223227], [0.279711, 5.589098, 25.963617], [0.353519, 5.670262, 33.713318], [0.34321, 5.792195, 41.426664], [2.536381, 2.891734, 25.951644], [2.474828, 2.836045, 33.713318], [2.456543, 2.867344, 41.441534], [1.515228, 1.311034, 28.078873], [1.436603, 1.401244, 35.891727], [1.335877, 1.53556, 43.656839], [4.314614, 1.495295, 27.639423], [4.234784, 1.401073, 35.409241], [4.118658, 1.303101, 43.159321], [1.328001, 4.173932, 28.154674], [1.436762, 4.270082, 35.892024], [1.577729, 4.415459, 43.559844], [4.118946, 4.37226, 27.708601], [4.234943, 4.269912, 35.409537], [4.363229, 4.158369, 43.08454], [5.487008, 0.025663, 22.058787], [5.334514, 0.037881, 29.839795], [5.318027, 0.000893, 37.587947], [5.310467, -0.066804, 45.246505], [3.183697, 2.82929, 29.831883], [3.196718, 2.835109, 37.587947], [3.153358, 2.8821, 45.30428], [0.119478, -0.018977, 23.994998], [0.000773, 0.000578, 31.776004], [0.018769, -0.1449, 39.51183], [2.958669, 2.804062, 24.013571], [2.835773, 2.835577, 31.776004], [2.834137, 2.68651, 39.510853], [2.848654, 2.830293, -0.048986], [-0.151429, 0.003422, 27.877686], [0.000773, 0.000578, 35.650632], [0.162117, 0.014402, 43.388698], [2.690075, 2.825264, 27.912027], [2.835773, 2.835577, 35.650632], [2.988162, 2.824138, 43.32914], [2.800306, -0.037763, 25.955695], [2.863408, 5.670356, 33.713318], [2.931741, 5.509455, 41.430849], [5.653982, 2.843461, 25.984771], [5.639681, 2.835596, 33.713318], [5.679858, 2.767709, 41.424323], [3.029112, -0.0209, 21.930981], [2.743128, -0.032206, 29.831812], [2.808138, 0.0008, 37.587947], [2.929863, 0.027211, 45.210526], [-0.020441, 2.829708, 29.861545], [0.031865, 2.835558, 37.587947], [0.070671, 2.866285, 45.337021]]}}, "run_times": ["r²SCAN relaxation of a strained layer in the DFT code, 4 runs (20 atoms): 76 to 92 s each on 16 vCPUs (Intel Xeon).", "r²SCAN bands and permittivity of a strained layer in the DFT code, 2 runs (20 atoms): 121 to 262 s each on 16 vCPUs (Intel Xeon).", "r²SCAN, HSE06, dielectric-dependent hybrid and spin–orbit levels of a strained layer in the DFT code, 2 runs (20 atoms): 313 to 422 s each on 16 vCPUs (Intel Xeon).", "r²SCAN relaxation of the superlattice (120 atoms): 565 s on 16 vCPUs (Intel Xeon)."]}